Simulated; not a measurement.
{"formula": "CaZrGe2O7", "space_group": "C2", "property": "relaxed structure and formation energy", "method": {"name": "r²SCAN", "program": "dft", "known_error": "On oxides and halides in our tests, it missed measured formation enthalpies by 0.07 eV per atom and volumes by 1% on average. Its competing phases and elements may have used any of our builds. Put on one zero, their energies agreed within 0.13 meV per atom in nine of ten, but about one magnetic run in fifty ended in another state."}, "notes": ["A learned potential took the relaxation's first steps, and DFT finished it. No distortion of lower symmetry was looked for, except any that an order of spins or orbitals brings, so the crystal may be unstable against one.", "The hull is built from a list of measured and predicted phases of these elements, in the same method. Most of those were relaxed by a learned potential and then loosely by DFT, which in a few left the potential's cell as it was.", "In our tests the cohesive energies of 22 transition metals missed by 0.4 eV per atom on average, and a compound carries its elements' errors in proportion.", "A label such as O1 counts that element's sites, in the structure's order.", "The formation energy is relative to fcc Ca, ω-Zr (lower in r²SCAN than its usual form), diamond Ge and O₂ molecules.", "Our list of phases has no other structure of this formula, so none was compared.", "The gap in r²SCAN is typically 20 to 30% too narrow, by our tests."], "structure": {"cell": {"a": 7.001, "b": 8.818, "c": 4.885, "beta": 101.56}, "sites": [["Ca", "2a", 0, 0, 0], ["Zr", "2a", 0, 0.6059, 0], ["Ge", "4c", 0.22, 0.283, 0.4196], ["O", "2b", 0, 0.2141, 0.5], ["O", "4c", 0.1106, 0.7922, 0.2686], ["O", "4c", 0.1903, 0.452, 0.2293], ["O", "4c", 0.2313, 0.6352, 0.7955]], "relaxed_in": "r²SCAN", "before_relaxation": {"source": "a calculated one from the Open Quantum Materials Database", "space_group": "C2", "cell": {"a": 6.998, "b": 8.864, "c": 4.886, "beta": 101.56}, "sites": [["Ca", "2a", 0, 0, 0], ["Zr", "2a", 0, 0.606, 0], ["Ge", "4c", 0.2201, 0.2837, 0.4191], ["O", "2b", 0, 0.2118, 0.5], ["O", "4c", 0.1079, 0.7941, 0.2694], ["O", "4c", 0.1928, 0.4533, 0.2299], ["O", "4c", 0.2341, 0.635, 0.7979]]}}, "values": {"formation_energy_eV_per_atom": -2.678, "energy_above_hull_meV_per_atom": 5, "cohesive_energy_eV_per_atom": 5.9, "band_gap_eV": 4.86, "gap_is_direct": true, "least_direct_gap_eV": 4.86, "density_g_per_cm3": 4.37, "volume_Å3_per_atom": 13.43, "magnetic_order": "none", "dimensions_of_bonding": 3, "is_polar": true, "nearest_neighbours_Å": {"Ge–O": 1.73, "Zr–O": 2.07, "Ca–O": 2.28}, "neighbours": {"Ca": "8 O (4 at 2.28 to 2.30, 2 at 2.67 and 2 at 3.09 Å)", "Zr": "6 O (2 at 2.07, 2 at 2.08 and 2 at 2.15 Å) [ZrO₆ octahedron, angles 80 to 107°]", "Ge": "4 O (1 at 1.73, 2 at 1.75 and 1 at 1.77 Å) [GeO₄ tetrahedron, angles 99 to 115°]", "O1": "2 Ge at 1.77 Å (140° apart) and 2 Ca at 3.09 Å", "O2 and O4": "1 Ge at 1.73 to 1.75 Å, 1 Zr at 2.08 to 2.15 Å and 1 Ca at 2.28 to 2.30 Å", "O3": "1 Ge at 1.75 Å, 1 Zr at 2.07 Å (Ge–O–Zr 148°) and 1 Ca at 2.67 Å"}, "shortest_distances_of_other_pairs_Å": {"Ge–Ge": 3.33, "Ca–Ge": 3.4, "Ca–Zr": 3.47, "Zr–Ge": 3.48}, "lowest_mixture_of_other_formulas": [{"formula": "CaGe2O5", "space_group": "Pbam", "share_of_atoms": 0.727, "formation_energy_eV_per_atom": -2.285, "structure_is_from": "the Materials Project"}, {"formula": "ZrO2", "space_group": "P2_1/c", "share_of_atoms": 0.273, "formation_energy_eV_per_atom": -3.742, "structure_is_from": "the Materials Project"}], "energy_above_that_mixture_meV_per_atom": 5}, "notes_on_the_results": {"notes": ["Through its 8 O, Ca shares edges with 3 Zr and 2 Ge, and corners with 2 Ca and 6 Ge. Through its 6 O, Zr shares edges with 3 Ca, and corners with 6 Ge. Through its 4 O, Ge shares an edge with 1 Ca, and corners with 3 Ca, 3 Zr and 1 Ge (Ge–O–Ge 140°).", "The CaGe₂O₅ in the mixture lies 2 meV per atom below a measured form, which is in space group P-1 (COD 8103645).", "The relaxed crystal is itself among the listed phases, one from OQMD.", "No moments survive from a start with parallel spins.", "The band gap is direct, at Γ."]}, "run_times": {"relaxation_and_ground_state": ["The learned potential PET-MAD, first guess at the structure, which DFT may not use (11 atoms): 19 s on 4 vCPUs (AMD EPYC).", "r²SCAN single point, 2 runs (11 atoms): 17 s (288 k-points) and 24 s (75 k-points, spin-polarised) on 4 vCPUs.", "r²SCAN relaxation (11 atoms, 75 k-points, 5 steps): 12 s on 4 vCPUs (AMD EPYC 9R45).", "r²SCAN single point with band energies, 2 runs (11 atoms, 75 k-points): 8 s (bands at 15 k-points) and 18 s (bands at 131 k-points) on 4 vCPUs (AMD EPYC 9R45).", "Together these used 6.5 vCPU-minutes."]}}